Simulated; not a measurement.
{"formula": "V3O6(AsO4)", "space_group": "P-4m2", "property": "Bader charges", "method": {"name": "r²SCAN+rVV10, with Bader's analysis of the density", "program": "our DFT code", "known_error": "In our tests on over 100 crystals, our DFT code's and VASP's mean charges of an element differed by 0.01 e in the median, and by about 0.3 e at most, in perchlorates, where our DFT code's match a calculation with all the electrons."}, "notes": ["Sites are numbered by element in the order of the structure's list, and are given only where an element's atoms differ by 0.05 e or more.", "A Bader charge is not an oxidation state: in a salt it's usually smaller, and in an alloy it also counts how the atoms share the space.", "Our own script averages the atoms' charges, and gives any maximum of the density on a bond between two like atoms of a non-metal or metalloid to those atoms.", "The remaining notes are on the crystal's structure and ground state.", "The gap in r²SCAN+rVV10 is typically 20 to 30% too narrow, by our tests."], "values": {"mean_charges_e": {"V": 2.33, "As": 2.89, "O": -0.99}, "charges_of_unlike_sites_e": {"V1": 2.3, "V2": 2.35, "O1": -0.75, "O2": -0.97, "O3": -1.13}, "mean_basin_volumes_Å3": {"V": 6.9, "As": 7.5, "O": 14.4}}, "structure": {"cell": {"a": 6.43, "c": 4.169}, "sites": [["V", "1a", 0, 0, 0], ["V", "2g", 0, 0.5, 0.1358], ["As", "1b", 0.5, 0.5, 0], ["O", "2g", 0, 0.5, 0.7573], ["O", "4j", 0.2169, 0, 0.7646], ["O", "4k", 0.2869, 0.5, 0.2358]], "relaxed_in": "r²SCAN+rVV10", "starting_structure": "a calculated one, made by putting other elements into a structure from the Materials Project or the Crystallography Open Database and relaxing it with the learned potential PET-OMat"}, "ground_state": {"method": "r²SCAN+rVV10", "program": "our DFT code", "energy_above_hull_meV_per_atom": 18, "magnetic_order": "none"}, "run_times": {"this_property": ["Our DFT code, r²SCAN+rVV10 single point with Bader charges (14 atoms, 216 k-points): 24 s on 4 vCPUs (AMD EPYC)."]}}